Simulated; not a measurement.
{"formula": "MgZr3Ir4", "space_group": "R-3m", "property": "relaxed structure and formation energy", "method": {"name": "r²SCAN", "program": "our DFT code", "known_error": "On alloys and other crystals with few anions or none in our tests, it missed measured formation enthalpies by 0.05 eV per atom and volumes by 1.5% on average. Its competing phases and elements may have used any of our builds. Put on one zero, their energies agreed within 0.13 meV per atom in nine of ten, but about one magnetic run in fifty ended in another state."}, "notes": ["A learned potential took the relaxation's first steps, and DFT finished it. No distortion of lower symmetry was looked for, except any that an order of spins or orbitals brings, so the crystal may be unstable against one.", "The values with spin–orbit coupling rest on a further run, with no atom moved and the spins started along c. All the others leave it out. In our tests on six compounds, our DFT code and VASP differed by 0.01 eV per atom on average in the coupling's effect on the formation energy.", "The hull is built from a list of measured and predicted phases of these elements, in the same method. Most of those were relaxed by a learned potential and then loosely by DFT, which in a few left the potential's cell as it was.", "In our tests the cohesive energies of 22 transition metals missed by 0.4 eV per atom on average, and a compound carries its elements' errors in proportion.", "The states at the Fermi level are averaged over about 0.1 eV.", "A label such as Zr1 counts that element's sites, in the structure's order.", "The formation energy is relative to hcp Mg, ω-Zr (lower in r²SCAN than its usual form) and fcc Ir.", "Our list of phases has no other structure of this formula, so none was compared.", "The magnetic orders were compared without spin–orbit coupling, which is strong on Ir, and can change which is lowest."], "caution": "Some of these results are doubtful; see the notes after them.", "structure": {"cell": {"a": 4.613, "c": 22.576}, "sites": [["Mg", "3a", 0, 0, 0], ["Zr", "3b", 0, 0, 0.5], ["Zr", "6c", 0, 0, 0.2553], ["Ir", "6c", 0, 0, 0.1286], ["Ir", "6c", 0, 0, 0.3789]], "relaxed_in": "r²SCAN", "before_relaxation": {"source": "a calculated one from the Alexandria database", "space_group": "R-3m", "cell": {"a": 4.642, "c": 22.718}, "sites": [["Mg", "3a", 0, 0, 0], ["Zr", "3b", 0, 0, 0.5], ["Zr", "6c", 0, 0, 0.2551], ["Ir", "6c", 0, 0, 0.1288], ["Ir", "6c", 0, 0, 0.3787]]}}, "values": {"formation_energy_eV_per_atom": -0.84, "energy_above_hull_meV_per_atom": 66, "cohesive_energy_eV_per_atom": 6.75, "band_gap_eV": 0.0, "states_at_fermi_level_per_eV_per_atom": 0.76, "unenhanced_sommerfeld_coefficient_mJ_per_K2_per_mol_of_atoms": 1.79, "density_g_per_cm3": 12.78, "volume_Å3_per_atom": 17.33, "magnetic_order": "ferromagnetic", "kind_of_order_is_decided_in_this_method": false, "net_moment_μB_per_formula_unit": 1.16, "formation_energy_with_spin_orbit_eV_per_atom": -0.823, "band_gap_with_spin_orbit_eV": 0.0, "states_at_fermi_level_with_spin_orbit_per_eV_per_atom": 0.75, "dimensions_of_bonding": 3, "is_polar": false, "nearest_neighbours_Å": {"Zr–Ir": 2.73, "Mg–Ir": 2.86}, "neighbours": {"Mg": "8 Ir (6 at 2.86 and 2 at 2.90 Å) and 6 Zr at 3.19 Å", "Zr1": "8 Ir (2 at 2.73 and 6 at 2.80 Å) and 6 Zr at 3.33 Å", "Zr2": "8 Ir at 2.76 to 2.90 Å, 3 Mg at 3.19 Å and 3 Zr at 3.33 Å", "Ir1": "7 Zr (3 at 2.80, 1 at 2.86 and 3 at 2.90 Å), 1 Mg at 2.90 Å and 6 Ir (3 at 3.17 and 3 at 3.26 Å)", "Ir2": "5 Zr (1 at 2.73, 3 at 2.76 and 1 at 2.79 Å), 3 Mg at 2.86 Å and 3 Ir at 3.26 Å"}, "lowest_mixture_of_other_formulas": [{"formula": "ZrIr", "space_group": "Cmcm", "share_of_atoms": 0.5, "formation_energy_eV_per_atom": -0.972, "structure_is_from": "the Materials Project"}, {"formula": "MgZrIr2", "space_group": "Fm-3m", "share_of_atoms": 0.5, "formation_energy_eV_per_atom": -0.839, "structure_is_from": "the Materials Project"}], "energy_above_that_mixture_meV_per_atom": 66}, "notes_on_the_results": {"notes": ["The magnetic order is undecided, since the lowest states are too close to rank with confidence. DFT often gives a metal weak moments that the real one lacks, so this one's may not be real."]}, "run_times": {"relaxation_and_ground_state": ["The learned potential PET-MAD, first guess at the structure, which DFT may not use (8 atoms): 19 s on 4 vCPUs (AMD EPYC).", "Our DFT code, r²SCAN single point, 13 runs: from 9 s (8 atoms, 256 k-points, light settings) to 37 s (16 atoms, 128 k-points, spin-polarised, light settings) on 4 vCPUs (AMD EPYC), summing to 5.1 min.", "Our DFT code, r²SCAN single point, 9 runs (spin-polarised): from 10 s (8 atoms, 864 k-points) to 23 s (16 atoms, 128 k-points, light settings) on 16 vCPUs (AMD EPYC), summing to 2.7 min.", "Our DFT code, r²SCAN relaxation (8 atoms, 256 k-points, spin-polarised, 5 steps): 15 s on 16 vCPUs (AMD EPYC).", "Our DFT code, r²SCAN single point with band energies (8 atoms, 864 k-points, bands at 154 k-points, spin-polarised): 22 s on 16 vCPUs (AMD EPYC).", "Our DFT code, r²SCAN single point with density of states (8 atoms, 196 k-points, 1,568-point k-mesh for the density of states, spin-polarised): 19 s on 16 vCPUs (AMD EPYC).", "Our DFT code, r²SCAN+SOC single point with density of states (8 atoms, 196 k-points, 1,568-point k-mesh for the density of states): 44 s on 16 vCPUs (AMD EPYC).", "Together these used 92 vCPU-minutes."]}}